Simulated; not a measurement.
{"formula": "CsLiSbCl6", "space_group": "P312", "property": "electric field gradients and quadrupole couplings", "method": {"name": "r²SCAN+rVV10", "program": "dft", "known_error": "In our tests on 74 crystals, none a known magnet or with a U, 83 quadrupole couplings lay typically 10% from the measured ones, but small ones can be far off, and in four salts with nearly degenerate d orbitals Fe's Mössbauer splittings were mostly 1.6 to 3 times too large."}, "notes": ["The gradients are for atoms at rest. Vzz is the tensor's principal value of largest size. A coupling is the size of eQVzz/h, for the isotope's tabulated quadrupole moment Q (Stone, IAEA, INDC(NDS)-0833, 2021).", "Spin–orbit coupling is left out, which can move the gradients at and beside Sb. In our tests it moved some heavy elements' by next to nothing, and Bi's in Bi₂Se₃ by over half.", "The gradients are those of the magnetic state, whose order, uneven filling of the orbitals or slight distortion can give a site a gradient or an asymmetry that the structure's symmetry forbids. Where it makes a site's atoms differ, the largest is given. An NQR line leaves out the hyperfine field of that order, which would split it.", "The remaining notes are on the crystal's structure and ground state.", "r²SCAN+rVV10 can choose the wrong magnetic order, or give one to a crystal that really has none."], "caution": "The crystal's structure or ground state is in some doubt; see the notes after the results.", "values": {"sites": {"Cs": {"Vzz_1e21_V_per_m2": -7.3, "asymmetry": 0.0, "isotope": "133Cs", "quadrupole_coupling_size_MHz": 0.606, "highest_NQR_line_MHz": 0.13}, "Li": {"Vzz_1e21_V_per_m2": 0.0}, "Sb": {"Vzz_1e21_V_per_m2": -0.37, "asymmetry": 0.0, "isotope": "121Sb", "quadrupole_coupling_size_MHz": 4.9, "highest_NQR_line_MHz": 1.47}, "Cl": {"Vzz_1e21_V_per_m2": 17.1, "asymmetry": 0.16, "Vzz_axis": "towards a neighbouring Sb", "isotope": "35Cl", "quadrupole_coupling_size_MHz": 33.8, "highest_NQR_line_MHz": 17.0}}}, "structure": {"cell": {"a": 6.533, "c": 7.801}, "sites": [["Cs", "1a", 0, 0, 0], ["Li", "1d", "1/3", "2/3", 0.5], ["Sb", "1f", "2/3", "1/3", 0.5], ["Cl", "6l", 0.3674, 0.0029, 0.6861]], "relaxed_in": "r²SCAN+rVV10", "starting_structure": "a calculated one from the Alexandria database"}, "ground_state": {"method": "r²SCAN+rVV10", "program": "dft", "energy_above_hull_meV_per_atom": 94, "magnetic_order": "antiferromagnetic", "kind_of_order_is_decided_in_this_method": false}, "notes_on_the_results": {"notes": ["By Löwdin's projections, Cl's p orbital along the axis of Vzz holds 1.60 electrons, and the two across it 1.93 each on average. These counts move charge from anions to cations, so they compare only between sites with like neighbours, and to about 0.03 electron. In our tests such counts followed large changes of a gradient, but not always those of about 10%.", "At Li, Vzz is under 0.005 in size, and is counted as zero.", "The remaining notes are on the crystal's structure and ground state.", "The magnetic order is undecided, since the lowest states are too close to rank with confidence.", "The gap depends on the order: in r²SCAN+rVV10 and on the same k-points, another state, with a net moment of 1.0 μB per formula unit, has a gap that is 0.12 eV narrower.", "In r²SCAN+rVV10, a gap as narrow as this crystal's is often half the real one, or less.", "By the formula's charges, its Sb has a partly filled s shell, so in the real crystal those ions may split into two valences, and have no moments. In our tests the lowest forms of BaBiO₃, SrBiO₃ and BiO₂ had two Bi sites and no moments."]}, "run_times": {"this_property": ["r²SCAN+rVV10 single point with electric field gradients (18 atoms, 75 k-points, spin-polarised): 38 s on 16 vCPUs (Intel Xeon).", "r²SCAN+rVV10 single point (18 atoms, 75 k-points, spin-polarised): 38 s on 16 vCPUs (Intel Xeon).", "Together these used 20 vCPU-minutes."]}}